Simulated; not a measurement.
{"fragment": "CH3CNHCH2", "formula": "C3H6N", "face": "Ru(10-15)", "about": "Part of a network of reactions for the thermal atomic layer deposition of Ru on itself. The slab was cut from the crystal at rev-vdW-DF2's lattice (a = 2.711, c = 4.276 Å), and is 7.2 Å thick, with its lowest 50% of atoms held. It has narrow (0001) terraces, between steps of both close-packed sorts. In rev-vdW-DF2's tests of this slab with Cl, CO and an adatom, a finer k-mesh than the energies' moved an energy of adsorption by up to 0.01 eV (0.6%), a wider cell (where the site was the same) by 0.01 eV (0.6%), and more held layers by 0.13 eV (7.0%), where the percentages are of those energies' mean size.", "method": "Plane-wave PAW DFT. rev-vdW-DF2 made the structures and vibrations, from starts that learned potentials proposed, and r²SCAN+rVV10, optB88-vdW and RPBE are single points on those structures. optB88-vdW is close kin to rev-vdW-DF2, so their agreement shows little, and RPBE has no dispersion, so it binds large fragments too weakly. A star marks what is adsorbed. Each fragment is alone in its cell on a clean face, where a film that grows is crowded and rough. Energies are electronic, with no zero-point energy unless they say so. The slab is Ru80, with its lowest 40 atoms held, in a cell of 1.35 nm² by 25 Å, with a dipole correction. Its k-mesh is 2×2 shifted for structures and 3×3 for energies, which are extrapolated from a Gaussian smearing of 0.2 eV. Each energy had a search for lower electronic states. rev-vdW-DF2's also tested for a magnet, and the other methods have spin only where it found one. Free molecules and solids were relaxed in rev-vdW-DF2 too, in cells and meshes of their own, and each method has one cutoff for them and the slab. Atoms count as bonded within 1.22 times the sum of their covalent radii plus 0.1 Å, and hollows of different stacking aren't told apart. Wavenumbers are with the slab held still, so by the reduced mass the stretch of a bond to one of its atoms is too low, by up to about half where that atom is much the lighter.", "search": "The learned potential PET-MAD relaxed 112 starts, which were made by docking it at random sites. It then tried 64 changes to the lowest. Another learned potential relaxed 144 more starts. DFT relaxed 5 of the proposed structures.", "known_errors": ["Against 9 binding energies of H, O and small molecules on Ru, Rh and Ir, derived from measurements, the mean absolute error was 0.33 eV (29% of the mean size) in rev-vdW-DF2, 0.49 (43%) in r²SCAN+rVV10, 0.33 (29%) in optB88-vdW and 0.29 (25%) in RPBE. In rev-vdW-DF2, all of them were too strong. RPBE's error is mostly that of NH₃ and two alkanes, which it binds too weakly or not at all. In rev-vdW-DF2, 7 differences between them of over 0.2 eV (0.61 on average) were 25% off, and 100% had the right sign. So rev-vdW-DF2 missed our pass mark (0.2 eV and 25%, with differences under 50% off and 85% right in sign). Trends between faces are barely tested. No measured case had a halogen, a precursor or a large ligand, or was on Mo or a compound.", "A random 75 early fragments were searched again, about three times as hard and from another seed. In rev-vdW-DF2 that found a state over 0.1 eV lower (3% of a mean formation energy) in 6 of them, by at most 0.8 eV. The larger ones among them had had about 50 to 65 starts on PET-MAD, where later ones have 112."], "formation_energy_eV": {"reaction": "3 CH4(g) + NH3(g) → CH3CNHCH2* + 4.5 H2(g)", "rev-vdW-DF2": 1.77, "r²SCAN+rVV10": 2.01, "optB88-vdW": 1.81, "RPBE": 3.34, "range": "1.57 eV, 70% of their mean size (0.24 eV without RPBE)", "signs": "agree"}, "in_rev-vdW-DF2": {"bonded": "C to 1 Ru; N to 1 Ru; C to 2 Ru", "bonds_to_the_slab_Å": {"C1–Ru(s)": [2.14], "N4–Ru(s)": [2.19], "C6–Ru(s)": [2.02, 2.14]}, "own_bonds_Å": {"C1–N4": 1.47, "N4–C6": 1.41, "C6–C7": 1.5}, "bader_charge_e": -0.36, "bader_charges_e": {"C1": 0.13, "N4": -1.05, "C6": 0.07, "C7": 0.02}, "work_function_eV": {"clean": 4.87, "with_it": 4.25}, "d_band_centre_of_the_bonded_atoms_when_clean_eV": -1.42, "largest_move_of_a_slab_atom_Å": 0.1, "wavenumbers_cm-1": "97 136 155 174 219 285 398 422 473 530 643 724 885 955 988 1044 1085 1159 1195 1341 1363 1407 1415 1420 2892 2936 2950 3011 3017 3316", "poses_and_their_eV_above_it_on_the_structures_mesh": [["C to 1 Ru; N to 1 Ru; C to 2 Ru", 0.0], ["C to 1 Ru; N to 1 Ru; C to 2 Ru", 0.07], ["C to 1 Ru (×2)", 0.24], ["C to 2 Ru (×2); H to 1 Ru; N to 1 Ru", 0.38], ["C to 1 Ru (×2); N to 1 Ru", 0.41]], "structure_Å": "C1 0.00 0.00 1.39; H2 0.80 -0.71 1.64; H3 0.19 0.98 1.85; N4 -1.28 -0.55 1.86; H5 -1.26 -1.14 2.70; C6 -2.47 0.14 1.57; C7 -3.58 0.00 2.59; H8 -4.55 0.28 2.14; H9 -3.39 0.66 3.45; H10 -3.66 -1.04 2.96; Ru(s) -0.26 0.24 -0.72; Ru(s) -2.24 -1.35 0.06; Ru(s) -2.56 1.45 0.04"}, "run_times": ["a search for a fragment's poses with the learned potential PET-MAD (90 atoms): 490 s on 16 vCPUs (Intel Xeon).", "relaxations with a learned potential, and not DFT (90 atoms): 24 s on one shared H100.", "rev-vdW-DF2 relaxation of a slab, 6 runs (80 to 90 atoms): 45 to 803 s each on 16 vCPUs (AMD EPYC, Intel Xeon).", "rev-vdW-DF2 single point on a slab, with a search for lower electronic states, 3 runs (80 to 90 atoms): 31 to 2,837 s each on 16 vCPUs (AMD EPYC, Intel Xeon).", "r²SCAN+rVV10 single point on a slab, with a search for lower electronic states, 2 runs (80 to 90 atoms): 170 to 411 s each on 16 vCPUs (AMD EPYC, Intel Xeon).", "optB88-vdW single point on a slab, with a search for lower electronic states, 2 runs (80 to 90 atoms): 45 to 88 s each on 16 vCPUs (AMD EPYC).", "RPBE single point on a slab, with a search for lower electronic states, 2 runs (80 to 90 atoms): 39 to 77 s each on 16 vCPUs (AMD EPYC, Intel Xeon).", "rev-vdW-DF2 force constants of an adsorbate by finite differences in the DFT code, 2 runs (90 atoms): 841 to 1,517 s each on 16 vCPUs (AMD EPYC, Intel Xeon)."]}